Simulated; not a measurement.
{"formula": "Sc8FeGa3", "space_group": "P6_3mc", "property": "orbital make-up of the electronic states", "method": {"name": "r²SCAN, with Löwdin's projections of the states", "program": "our DFT code", "known_error": "In our tests on 61 crystals, our DFT code and VASP agreed within 0.05 eV on a centre and 1 point on a share nine times in ten, but another choice of orbitals often changes a share by 10 to 60% of itself, and typically moves a centre by 0.1 eV, or by 0.3 for an early metal's d and 0.7 for a metal's p."}, "notes": ["Our DFT code projects the states on free atoms' orbitals, made orthogonal by Löwdin's method, and our own script averages over energy, so counts and shares are approximate.", "A shell's centre is the mean energy of the middle 80% of its filled states, over all its element's atoms, and its marks are the means around their 10% and 90% points. Its count includes its share of the bonds, so a formally empty shell has one too.", "Energies are from the Fermi level, and states are counted down to −12 eV, or −17 for Sc 3d, Ga 4s and Ga 4p. A shell may have gaps between its marks, so its centre is a mean and needn't be a level. Weight in a distant band can pull a mark far out, and the centre too.", "Densities of states are of both spins, and are converged to about 5%, except beside narrow peaks and in dips. Those at the Fermi level are averaged over about 0.1 eV, so beside a steep edge they take in its tail.", "The rest of the states lies in shells that aren't named, such as most elements' outer s, or in no orbital, as between the atoms. Most metals' empty p shells aren't projected on, so their neighbours' counts and shares take in part of that weight.", "The d shell of Sc is wide enough to take in part of the neighbours' states, so its weight in the filled states and at the Fermi level can be too high.", "The remaining notes are on the crystal's structure and ground state.", "r²SCAN puts the magnetic metals Cr, Fe and Co too low in energy beside many of their compounds, so one that has been made can seem unstable, most of all where that element is among its competing phases.", "r²SCAN can give a metal moments that are too large, or that the real one lacks, and can choose the wrong order."], "caution": "The crystal's structure or ground state is in some doubt; see the notes after the results.", "structure": {"cell": {"a": 9.371, "c": 6.367}, "sites": [["Sc", "2a", 0, 0, 0], ["Sc", "2b", "1/3", "2/3", 0.1089], ["Sc", "6c", 0.174, 0.826, 0.7756], ["Sc", "6c", 0.4687, 0.5313, 0.4821], ["Fe", "2b", "1/3", "2/3", 0.7149], ["Ga", "6c", 0.1639, 0.8361, 0.239]], "relaxed_in": "r²SCAN", "starting_structure": "a guess, made by putting other elements into another crystal's structure, and relaxing or resizing it with learned potentials"}, "values": {"filled_shells": {"Sc 3d": {"electrons_per_atom": 1.8, "centre_eV": -1.25, "lower_mark_eV": -3.6, "upper_mark_eV": -0.2}, "Fe 3d": {"electrons_per_atom": 6.9, "centre_eV": -1.48, "lower_mark_eV": -2.3, "upper_mark_eV": -0.5}, "Ga 4s": {"electrons_per_atom": 1.3, "centre_eV": -6.38, "lower_mark_eV": -7.2, "upper_mark_eV": -4.1}, "Ga 4p": {"electrons_per_atom": 2.9, "centre_eV": -1.81, "lower_mark_eV": -3.4, "upper_mark_eV": -0.6}}, "states_at_the_fermi_level_per_eV_per_atom": 0.67, "mean_states_per_eV_per_atom_in_ranges_from_the_fermi_level": {"−1.5 to 0 eV": 1.0, "−0.3 to 0 eV": 0.97, "0 to 0.3 eV": 0.35, "0 to 1.5 eV": 0.92}, "shares_at_the_fermi_level_percent": {"Sc 3d": 70, "Ga 4p": 8, "Fe 3d": 6, "the rest": 15}, "states_at_the_fermi_level_per_eV_per_atom_of_its_element": {"Sc 3d": 0.7, "Fe 3d": 0.5, "Ga 4s": 0.012, "Ga 4p": 0.22}}, "ground_state": {"method": "r²SCAN", "program": "our DFT code", "energy_above_hull_meV_per_atom": 6, "magnetic_order": "ferrimagnetic", "kind_of_order_is_decided_in_this_method": false}, "notes_on_the_results": {"notes": ["Within 1.5 eV of the Fermi level the density of states, per eV and atom and averaged over about 0.1 eV, is highest (1.67) at +1.40 eV. Within 1.5 eV of the Fermi level it is lowest (0.23) at +0.20 eV.", "The remaining notes are on the crystal's structure and ground state.", "The magnetic order is undecided, since the lowest states are too close to rank with confidence."]}, "run_times": {"this_property": ["Our DFT code, r²SCAN single point with density of states (24 atoms, 150 k-points, 704-point k-mesh for the density of states, spin-polarised): 8.3 min on 16 vCPUs (Intel Xeon)."]}}